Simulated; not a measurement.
{"series": "Core levels of the products of the adsorption of compounds of Mo on bare bixbyite In₂O₃(111)", "what_changes": "the ligands", "about": "These values are gathered from the members' own records, and the series may have further members that aren't given here. A pair of members is compared in the methods that have both. The methods disagree on it if two put it in opposite orders, each by more than any stated margin, and it's otherwise too close to tell if one is within that margin. Signs are counted likewise. A percentage is null where the mean size is within the margin. Agreement between methods doesn't show that they're right.", "quantities": [{"quantity": "Mo 3d5/2 binding energy from the clean face's vacuum level, in eV", "methods_and_checks": ["Plane-wave PAW DFT in VASP 6.6.1, as the difference of total energies with and without a core hole, corrected on a surface for the hole's periodic images. Each functional takes the same structure, which r²SCAN+rVV10 in our DFT code relaxed, mostly from a learned potential's proposal. Each element's binding energies are tied to one measured line, so the functionals' agreement on their size shows little, and it's their changes between members that test them. The runs have a frozen core, and on our test molecules r²SCAN's 2p shifts of Al, Si, P and S were on average 6 to 7% larger than all-electron PySCF's, by up to 0.6 eV, and some metals' were off by as large a share or more. A small shift whose initial- and final-state parts nearly cancel can be off by a larger one. A member with unlike atoms of an element gives the sort that its note names. Unless the quantity names an element, that atom can be of another element from one member to the next, as the one that binds comes first. Outside metals each face has its own zero, its vacuum level, so a change of binding energy between faces includes that of their potentials, and spectra wouldn't show it as it stands. Members can differ in their site and coverage, and their own records have the known errors."], "members": [{"member": "MoO2Cl2", "note": "3d5/2 of Mo in ClMoO2, bonded to 2 O and Cl, and to O of the surface; its own record has a doubt; its sort is unchecked against measurements. Its energy was slow to settle, probably as electrons drifted into a level that the hole pulls down, so every functional's value may include some or all of that transfer.", "r²SCAN": 237.78, "HSE06": 238.62, "PBEsol": 237.26}, {"member": "MoF6", "note": "3d5/2 of Mo in F5Mo, bonded to 5 F, and to O of the surface; its own record has a doubt; its sort is unchecked against measurements. Its energy was slow to settle, probably as electrons drifted into a level that the hole pulls down, so every functional's value may include some or all of that transfer. Its values, but for PBEsol's, are from a second start, which stops sooner, with less transfer of electrons, and where a transfer is real the first may be the better.", "HSE06": 240.21, "PBEsol": 238.45}]}, {"quantity": "shift of the named atom's line from the free molecule's, in eV", "methods_and_checks": ["Plane-wave PAW DFT in VASP 6.6.1, as the difference of total energies with and without a core hole, corrected on a surface for the hole's periodic images. Each functional takes the same structure, which r²SCAN+rVV10 in our DFT code relaxed, mostly from a learned potential's proposal. Each element's binding energies are tied to one measured line, so the functionals' agreement on their size shows little, and it's their changes between members that test them. The runs have a frozen core, and on our test molecules r²SCAN's 2p shifts of Al, Si, P and S were on average 6 to 7% larger than all-electron PySCF's, by up to 0.6 eV, and some metals' were off by as large a share or more. A small shift whose initial- and final-state parts nearly cancel can be off by a larger one. A member with unlike atoms of an element gives the sort that its note names. Unless the quantity names an element, that atom can be of another element from one member to the next, as the one that binds comes first. Outside metals each face has its own zero, its vacuum level, so a change of binding energy between faces includes that of their potentials, and spectra wouldn't show it as it stands. Members can differ in their site and coverage, and their own records have the known errors."], "members": [{"member": "MoO2Cl2", "note": "3d5/2 of Mo in ClMoO2, bonded to 2 O and Cl, and to O of the surface; counted from free MoO2Cl2's Mo bonded to 2 O and 2 Cl; its own record has a doubt; its sort is unchecked against measurements. Its energy was slow to settle, probably as electrons drifted into a level that the hole pulls down, so every functional's value may include some or all of that transfer.", "r²SCAN": -1.84, "HSE06": -1.65, "PBEsol": -1.88}, {"member": "MoF6", "note": "3d5/2 of Mo in F5Mo, bonded to 5 F, and to O of the surface; counted from free MoF6's Mo bonded to 6 F; its own record has a doubt; its sort is unchecked against measurements. Its energy was slow to settle, probably as electrons drifted into a level that the hole pulls down, so every functional's value may include some or all of that transfer. Its values, but for PBEsol's, are from a second start, which stops sooner, with less transfer of electrons, and where a transfer is real the first may be the better.", "r²SCAN": -4.58, "HSE06": -4.62, "PBEsol": -4.46}], "agreement": {"margin": 0.1, "all methods": {"on_each_member's_sign": {"agree": 2, "disagree": 0}, "on_each_pair's_order": {"agree": 1, "disagree": 0}}, "HSE06 against r²SCAN": {"on_each_member's_sign": {"agree": 2, "disagree": 0}, "on_each_pair's_order": {"agree": 1, "disagree": 0}, "mean_difference": 0.075, "mean_absolute_difference_as_percent_of_the_mean_size": 3.6, "mean_absolute_difference_in_changes_between_members_as_percent_of_their_mean_size": 8.4}, "PBEsol against r²SCAN": {"on_each_member's_sign": {"agree": 2, "disagree": 0}, "on_each_pair's_order": {"agree": 1, "disagree": 0}, "mean_difference": 0.04, "mean_absolute_difference_as_percent_of_the_mean_size": 2.5, "mean_absolute_difference_in_changes_between_members_as_percent_of_their_mean_size": 5.8}}}, {"quantity": "shift from the substrate's own line, of a surface atom that the species has changed, in eV", "methods_and_checks": ["Plane-wave PAW DFT in VASP 6.6.1, as the difference of total energies with and without a core hole, corrected on a surface for the hole's periodic images. Each functional takes the same structure, which r²SCAN+rVV10 in our DFT code relaxed, mostly from a learned potential's proposal. Each element's binding energies are tied to one measured line, so the functionals' agreement on their size shows little, and it's their changes between members that test them. The runs have a frozen core, and on our test molecules r²SCAN's 2p shifts of Al, Si, P and S were on average 6 to 7% larger than all-electron PySCF's, by up to 0.6 eV, and some metals' were off by as large a share or more. A small shift whose initial- and final-state parts nearly cancel can be off by a larger one. A member with unlike atoms of an element gives the sort that its note names. Unless the quantity names an element, that atom can be of another element from one member to the next, as the one that binds comes first. Outside metals each face has its own zero, its vacuum level, so a change of binding energy between faces includes that of their potentials, and spectra wouldn't show it as it stands. Members can differ in their site and coverage, and their own records have the known errors."], "members": [{"member": "MoO2Cl2", "note": "3d5/2 of surface In bonded to 5 O, and to O of the species; its sort is unchecked against measurements", "r²SCAN": 0.12, "HSE06": 0.11, "PBEsol": 0.12}, {"member": "MoF6", "note": "3d5/2 of surface In bonded to 5 O, and to F of the species; its sort is unchecked against measurements", "r²SCAN": 0.2, "HSE06": 0.21, "PBEsol": 0.2}], "agreement": {"margin": 0.1, "all methods": {"on_each_member's_sign": {"agree": 2, "disagree": 0}, "on_each_pair's_order": {"agree": 0, "disagree": 0, "too_close_to_tell": 1}}, "HSE06 against r²SCAN": {"on_each_member's_sign": {"agree": 2, "disagree": 0}, "on_each_pair's_order": {"agree": 0, "disagree": 0, "too_close_to_tell": 1}, "mean_difference": 0.0, "mean_absolute_difference_as_percent_of_the_mean_size": 6.2, "mean_absolute_difference_in_changes_between_members_as_percent_of_their_mean_size": null}, "PBEsol against r²SCAN": {"on_each_member's_sign": {"agree": 2, "disagree": 0}, "on_each_pair's_order": {"agree": 0, "disagree": 0, "too_close_to_tell": 1}, "mean_difference": 0.0, "mean_absolute_difference_as_percent_of_the_mean_size": 0.0, "mean_absolute_difference_in_changes_between_members_as_percent_of_their_mean_size": null}}}]}